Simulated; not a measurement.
{"formula": "Mg3CrRh4", "space_group": "P4/mmm", "property": "magnetocrystalline anisotropy and orbital moments", "method": {"name": "r²SCAN with spin–orbit coupling, in the projected form, by second variation, summed by tetrahedra", "program": "dft", "known_error": "On 20 ferromagnetic metals in our tests, given their measured structures and orders, it had the measured easy direction for 16 and the anisotropy constant within a factor of two for 10, but another order can reverse its sign. r²SCAN has no unique form for spins that can tilt. On 60 random magnets with small cells, in the DFT code but with smearing, older PAW data and coarser k-meshes, the spin–orbit part in its multicollinear form, which we trust less, differed from the projected form's by a median of 21%, and had the other sign for 6. In the projected form, second variation came within 10% of self-consistent runs for 56 of the 58 of those that had both."}, "notes": ["In the calculated order, spins are opposed in half of the Cr–Cr pairs at 3.06 Å and in all at 4.32 Å. The real crystal's pattern can be another.", "The anisotropy is for 0 K, and includes the dipolar energy. We haven't tested the orbital moments against measurements.", "The remaining notes are on the crystal's structure and ground state.", "r²SCAN puts the magnetic metals Cr, Fe and Co too low in energy beside many of their compounds, so one that has been made can seem unstable, most of all where that element is among its competing phases.", "r²SCAN can give a metal moments that are too large, or that the real one lacks, and can choose the wrong order."], "structure": {"cell": {"a": 3.058, "c": 12.35}, "sites": [["Mg", "1a", 0, 0, 0], ["Mg", "2g", 0, 0, 0.2498], ["Cr", "1b", 0, 0, 0.5], ["Rh", "2h", 0.5, 0.5, 0.1264], ["Rh", "2h", 0.5, 0.5, 0.3836]], "relaxed_in": "r²SCAN", "starting_structure": "a calculated one from the Alexandria database"}, "values": {"anisotropy_constant_MJ_per_m3": 0.14, "anisotropy_energy_meV_per_magnetic_atom": 0.1, "easy_axis": "a", "hard_axis": "c", "direction_is_clear_of_the_k_point_error": true, "orbital_moments_μB": {"spins along a": {"Cr": 0.006}, "spins along b": {"Cr": 0.007}}}, "ground_state": {"method": "r²SCAN", "program": "dft", "energy_above_hull_meV_per_atom": 19, "magnetic_order": "antiferromagnetic"}, "notes_on_the_results": {"notes": ["Spin–orbit coupling is added to the collinear state by second variation. In r²SCAN the spin moments within atomic spheres are Cr ±2.67 μB.", "The easiest direction is a. Spins along b cost 0.103 meV per magnetic atom more, and along c, the hardest, 0.296. The barrier between the first two is K = 0.143 MJ/m³, to within about 0.019 from the k-points and how they are summed. The order has less symmetry than the crystal, and this is for the domain whose spins are reversed by the shortest step along b and kept by that along a.", "In meV per magnetic atom, the energy along b less that along a is made of +0.035 from spin–orbit coupling in second variation with smearing, −0.014 from removing the smearing and +0.082 from the dipolar fields between the atoms (without a sample's shape). Half the change in each element's spin–orbit energy is Mg −0.001, Cr +0.104, Rh −0.047. That splits what two elements cause together equally between them, and would add up to the first part if second order were exact. Here the shares add up to +0.057, which is far from it, so they are at best a rough guide to which element causes the anisotropy.", "Orbital moments are means over a site's atoms, projected on orthogonalised (Löwdin) atomic orbitals, in second variation, and positive where parallel to the atom's spin.", "The dipolar part is summed over the spin density of the run without spin–orbit coupling. It leaves out each atom's field on itself, taking an atom to be all the points that lie nearest to it.", "In its projected form, r²SCAN sees the spin density only along the direction that is being tested, so a tilt of the spins away from that direction has no exchange field.", "The finest k-mesh has 1,728 points. The directions' energies are summed on it by tetrahedra, which have no smearing but converge more slowly with the k-mesh. The density, the spin and orbital moments and the elements' shares have a Gaussian smearing of 0.1 eV. The PAW data and the cutoff, of 528 eV, are the defaults of the DFT code.", "The remaining notes are on the crystal's structure and ground state.", "The crystal lies 19 meV per atom above another structure of this formula, one from our own calculations in space group P4/mmm too but with its atoms arranged differently."]}, "run_times": {"this_property": ["r²SCAN single point (16 atoms, 216 k-points, spin-polarised): 62 s on 8 vCPUs (Intel Xeon).", "NumPy and SciPy, dipolar sum over the spin density: 12 s on 8 vCPUs (Intel Xeon).", "r²SCAN single point with force-theorem magnetic anisotropy, continued from the converged state (16 atoms, 216 k-points, 1,728-point k-mesh for the non-self-consistent bands, spin-polarised): 12 min on 8 vCPUs (Intel Xeon).", "Together these used 1.7 vCPU-hours."]}}